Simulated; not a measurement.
{"material": "amorphous Si₇₃Mg₂₇ oxynitride with 73% N", "nominal_atomic_percent": {"Mg": 11.91, "N": 40.8, "O": 15.09, "Si": 32.2}, "how_its_cells_were_made": "The learned potential PET-MAD-S 1.6 cooled 6 melts of about 102 atoms (starting temperature 3600 to 4300 K) at 79 to 94 K/ps, with its pressure corrected to DFT's, to 45% of their starting temperature, and then to 300 K in a few ps. VASP, in r²SCAN+rVV10 without spin, then relaxed each glass's atoms and volume at 0 K. Springs kept the hot anions from pairing. So fast a quench leaves more disorder than a real glass has, and the composition may really crystallise or unmix.", "cell": "Number 2 of 6. One cell's values scatter about the glass's.", "atoms_in_the_cell": {"Mg": 12, "N": 40, "O": 16, "Si": 32}, "structure": {"method": "A learned potential's quench, last relaxed in r²SCAN+rVV10 by our DFT code.", "cubic_cell_side_angstrom": 10.438, "positions_angstrom": {"Mg": [[2.94, 9.45, 6.62], [1.16, 10.22, 4.19], [8.89, 3.46, 7.28], [5.35, 7.14, 0.8], [2.32, 6.57, 0.27], [2.1, 2.22, 2.55], [1.29, 4.8, 8.06], [6.23, 9.68, 6.23], [4.28, 4.55, 9.74], [5.11, 9.73, 9.3], [5.01, 0.52, 3.38], [9.23, 2.14, 1.74]], "N": [[0.3, 2.94, 6.45], [6.75, 9.97, 4.17], [9.09, 4.74, 10.03], [5.01, 5.17, 5.95], [4.54, 6.54, 9.14], [5.97, 7.02, 4.64], [2.62, 8.79, 4.27], [2.88, 0.53, 1.13], [9.36, 7.53, 9.18], [8.85, 8.51, 1.16], [7.44, 4.9, 4.65], [0.95, 9.37, 9.85], [7.62, 3.17, 2.44], [5.07, 4.32, 3.05], [3.43, 6.54, 3.62], [0.32, 8.31, 6.97], [9.89, 5.43, 7.41], [10.17, 0.94, 8.19], [6.5, 8.29, 9.84], [0.45, 3.11, 1.15], [7.23, 5.76, 8.77], [10.15, 5.89, 2.03], [7.96, 7.49, 3.34], [1.77, 6.93, 8.78], [6.25, 3.7, 0.14], [2.85, 8.19, 1.3], [5.16, 1.23, 9.7], [7.26, 6.13, 1.17], [7.59, 2.14, 8.27], [2.12, 0.87, 6.55], [3.26, 3.08, 0.46], [8.51, 10.14, 9.48], [8.09, 10.08, 6.77], [5.95, 7.84, 7.14], [8.73, 7.33, 5.89], [9.71, 9.8, 4.74], [3.34, 7.29, 6.42], [0.92, 6.3, 4.92], [9.93, 4.03, 4.02], [8.57, 2.05, 4.8]], "O": [[5.33, 3.55, 8.21], [5.13, 8.53, 2.59], [2.04, 4.49, 3.02], [4.54, 0.11, 5.94], [10.05, 0.68, 0.73], [5.19, 1.86, 1.87], [0.78, 9.58, 2.2], [4.16, 2.74, 5.98], [0.72, 1.68, 3.84], [1.32, 4.88, 10.22], [3.12, 4.52, 7.8], [3.34, 1.33, 4.0], [3.55, 8.99, 8.43], [8.72, 0.43, 2.67], [1.46, 2.7, 8.83], [3.84, 5.65, 1.16]], "Si": [[5.74, 5.13, 4.42], [3.42, 8.13, 2.89], [8.59, 6.93, 1.87], [6.07, 3.3, 1.87], [10.17, 0.11, 9.65], [8.94, 5.96, 8.73], [8.38, 0.32, 4.34], [6.11, 7.1, 8.64], [1.96, 9.58, 0.91], [7.74, 6.6, 4.77], [8.26, 3.56, 3.93], [9.3, 9.02, 6.16], [1.68, 3.18, 10.38], [4.07, 1.58, 0.53], [10.26, 6.69, 6.29], [0.54, 5.24, 3.52], [3.32, 7.37, 8.26], [8.41, 0.66, 8.06], [3.47, 1.33, 5.64], [7.39, 5.01, 10.37], [8.18, 8.59, 9.99], [0.54, 8.07, 8.71], [10.3, 2.55, 4.89], [10.34, 4.68, 0.75], [3.56, 5.14, 2.67], [5.02, 6.89, 6.14], [6.51, 8.4, 3.57], [2.44, 7.18, 4.92], [9.66, 9.85, 1.8], [1.01, 1.78, 7.43], [6.18, 2.47, 9.15], [4.35, 3.98, 6.98]]}}, "density": {"method": "The volume that VASP's r²SCAN+rVV10 gave after the learned potential's quench.", "known_error": "It was 4% from the measured density (root mean square) in 45 oxide glasses and dense films.", "g_per_cm3": 2.93}, "thermal_conductivity": {"method": "Calculated by the harmonic theory of Allen and Feldman, in r²SCAN+rVV10 without spin, by our plane-wave PAW DFT code. That relaxed the cell's atoms again at its volume, to 0.003 eV/Å, and found its force constants by perturbation theory, at 500 eV and Γ. They were interpolated to 4×4×4 wavevectors, with the long-ranged forces of the Born charges. A mode's diffusivity sums its couplings to the others by the heat flux, and we gave that sum's delta function a Gaussian's standard deviation of 1.6 meV, which is four spacings of the lower half of the modes. The modes have Bose–Einstein statistics, and the structure is frozen at every temperature. Anharmonicity, the long free paths of sound waves, any electrons' heat and a film's interfaces are left out.", "known_error": "It usually reads low, and it failed its check on films. For about 55 bulk oxide glasses at room temperature, it gave a median 0.8 of the measured value, and 0.65 to 1.1 for eight in ten. About a quarter of those were measured as diffusivities, which we multiplied by our own heat capacities. For 19 oxide and nitride films the median was 0.8 too, but that range was 0.5 to 1.6, and it predicted the changes between one laboratory's films no better than assuming none. In–Zn and In–Ga–Zn oxides read 0.45 to 0.75, and no oxide of Hf or Zr could be checked. Other temperatures are nearly unchecked, and the cold values can be much lower still, as Si₃N₄'s was at 100 K.", "at_300_k_w_per_m_k": 1.35, "along_x_y_and_z_at_300_k_w_per_m_k": [1.43, 1.3, 1.3], "by_temperature_w_per_m_k": {"100 K": 0.518, "150 K": 0.825, "200 K": 1.05, "250 K": 1.22, "300 K": 1.35, "400 K": 1.51, "500 K": 1.61, "600 K": 1.67}}, "dielectric_response": {"method": "Perturbation theory in r²SCAN+rVV10 by our DFT code, on a shifted 2×2×2 mesh, with the ions' part from the harmonic modes at Γ. One soft mode can dominate that part in a cell.", "known_error": "These weren't themselves checked against measurements. In 356 oxide cells both constants were a median 2% above those of a method in VASP, whose static constant erred by about 25% against measured oxides. That one was 1.6 to 1.8 times too high for five of nine films with much La or Zr, and only 0.4 to 0.6 of the four highest measured constants, those of Nb₂O₅, SrTa₂O₆, LaLuO₃ and a bismuth borate.", "electronic_dielectric_constant": 3.63, "static_dielectric_constant": 12.1, "mean_born_charges_e": {"Mg": 2.14, "N": -2.35, "O": -2.02, "Si": 3.14}}, "run_times": ["r²SCAN+rVV10 relaxation, perturbation theory with a field and Allen–Feldman sums in our DFT code (100 atoms): 382 s on 16 vCPUs (AMD EPYC)."]}